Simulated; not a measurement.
{"formula": "C6H8BaN6O8", "space_group": "P-1", "property": "one free layer's structure and bands, and the energy to peel it off the crystal", "method": {"name": "r²SCAN+rVV10, with HSE06 for the gap that is marked so", "program": "dft", "known_error": "In our tests its exfoliation energies lay within the wide scatter of measurements for three crystals and 35% under the one measurement for a fourth, the gaps of 11 monolayers were on average a fifth narrower than tunnelling spectra give on a substrate (which itself narrows them), and the ionisation energies of three dichalcogenides were within 0.15 eV of the usual values on a substrate, so that with the narrow gaps their affinities came out 0.4 to 0.6 eV too large, while wide-gap BN's ionisation energy was 1.5 eV too small. Those tests were all without HSE06."}, "notes": ["Energies are for each Å² that the layer has in the crystal.", "The layers touch through hydrogen atoms and may be held by hydrogen bonds, which hold none of the crystals in our tests.", "Here k is in the reciprocal vectors of the layer's cell.", "The layer's values leave out spin–orbit coupling.", "The shortest contact between the crystal's layers is O–H.", "The layer was relaxed with about 14 Å of vacuum between its images, keeping its symmetry, and wasn't tested for distortions or unstable vibrations.", "The space group and the ground state are the bulk crystal's, as are the sizes of the errors in the later notes, though their warnings about the method hold for the layer too.", "The remaining notes are on the crystal's structure and ground state.", "The gap in r²SCAN+rVV10 is typically 20 to 30% too narrow, by our tests."], "caution": "Some of these results are doubtful; see the notes after them.", "structure": {"free_layer": {"layer_group_in_its_standard_setting": "p-1", "cell": {"a": 6.112, "b": 8.191, "gamma": 99.81}, "columns": ["element", "x", "y", "height_Å"], "atoms": [["Ba", 0.8899, 0.7311, -0.521], ["Ba", 0.1101, 0.2689, 0.521], ["C", 0.4356, 0.9473, -4.56], ["C", 0.398, 0.4257, -4.528], ["C", 0.0786, 0.8549, -3.448], ["C", 0.0643, 0.3826, -3.119], ["C", 0.3307, 0.0675, -2.471], ["C", 0.3716, 0.5714, -2.429], ["C", 0.6284, 0.4286, 2.429], ["C", 0.6693, 0.9325, 2.471], ["C", 0.9357, 0.6174, 3.119], ["C", 0.9214, 0.1451, 3.448], ["C", 0.602, 0.5743, 4.528], ["C", 0.5644, 0.0527, 4.56], ["O", 0.4998, 0.3911, -5.492], ["O", 0.5683, 0.9339, -5.428], ["O", 0.9046, 0.7521, -3.394], ["O", 0.873, 0.303, -2.973], ["O", 0.4696, 0.6779, -1.626], ["O", 0.3906, 0.1689, -1.547], ["O", 0.7823, 0.0461, -0.873], ["O", 0.7568, 0.4075, -0.581], ["O", 0.2432, 0.5925, 0.581], ["O", 0.2177, 0.9538, 0.873], ["O", 0.6094, 0.831, 1.547], ["O", 0.5304, 0.3221, 1.626], ["O", 0.127, 0.697, 2.973], ["O", 0.0954, 0.2479, 3.394], ["O", 0.4317, 0.0661, 5.428], ["O", 0.5002, 0.6089, 5.492], ["N", 0.225, 0.8519, -4.496], ["N", 0.1793, 0.3556, -4.266], ["N", 0.4845, 0.5388, -3.562], ["N", 0.4761, 0.0582, -3.51], ["N", 0.1321, 0.9676, -2.46], ["N", 0.164, 0.4914, -2.198], ["N", 0.836, 0.5086, 2.198], ["N", 0.8679, 0.0324, 2.46], ["N", 0.5239, 0.9418, 3.51], ["N", 0.5155, 0.4612, 3.562], ["N", 0.8207, 0.6444, 4.266], ["N", 0.775, 0.1481, 4.496], ["H", 0.1828, 0.7682, -5.234], ["H", 0.1014, 0.2754, -4.952], ["H", 0.6411, 0.6029, -3.707], ["H", 0.6231, 0.1392, -3.528], ["H", 0.8614, 0.0552, -1.724], ["H", 0.7379, 0.3531, -1.454], ["H", 0.6434, 0.0873, -1.023], ["H", 0.3537, 0.6435, -0.074], ["H", 0.6463, 0.3564, 0.074], ["H", 0.3566, 0.9127, 1.023], ["H", 0.2621, 0.6469, 1.454], ["H", 0.1386, 0.9448, 1.724], ["H", 0.3769, 0.8608, 3.528], ["H", 0.3589, 0.3971, 3.707], ["H", 0.8986, 0.7246, 4.952], ["H", 0.8172, 0.2318, 5.234]], "relaxed_in": "r²SCAN+rVV10"}, "bulk_crystal": {"cell": {"a": 7.079, "b": 8.578, "c": 9.364, "alpha": 84.45, "beta": 81.58, "gamma": 80.26}, "sites": [["Ba", "2i", 0.1151, 0.2337, 0.5013], ["C", "2i", 0.0578, 0.6924, 0.8119], ["C", "2i", 0.1913, 0.0777, 0.8297], ["C", "2i", 0.2487, 0.517, 0.9714], ["C", "2i", 0.2812, 0.4865, 0.7147], ["C", "2i", 0.3633, 0.887, 0.9901], ["C", "2i", 0.4218, 0.8796, 0.7287], ["O", "2i", 0.0659, 0.1982, 0.8173], ["O", "2i", 0.0712, 0.1896, 0.2007], ["O", "2i", 0.1894, 0.5419, 0.3757], ["O", "2i", 0.2338, 0.9081, 0.4155], ["O", "2i", 0.2942, 0.472, 0.0933], ["O", "2i", 0.3646, 0.4049, 0.6149], ["O", "2i", 0.3959, 0.8334, 0.1131], ["O", "2i", 0.489, 0.1938, 0.375], ["N", "2i", 0.1103, 0.6439, 0.9484], ["N", "2i", 0.1442, 0.6136, 0.6974], ["N", "2i", 0.2265, 0.0153, 0.9671], ["N", "2i", 0.2883, 0.0086, 0.7128], ["N", "2i", 0.3328, 0.4424, 0.8521], ["N", "2i", 0.4612, 0.8232, 0.8676], ["H", "2i", 0.0424, 0.7055, 0.0374], ["H", "2i", 0.1599, 0.0759, 0.0566], ["H", "2i", 0.2275, 0.5384, 0.2715], ["H", "2i", 0.2822, 0.8857, 0.3156], ["H", "2i", 0.3067, 0.5342, 0.4203], ["H", "2i", 0.3388, 0.8632, 0.4716], ["H", "2i", 0.4371, 0.3443, 0.8637], ["H", "2i", 0.4393, 0.2782, 0.1217]], "relaxed_in": "r²SCAN+rVV10", "starting_structure": "a calculated one from the Materials Project"}}, "values": {"exfoliation_energy_meV_per_Å2": null, "exfoliation_energy_without_relaxing_the_layer_meV_per_Å2": 85.7, "layer_band_gap_eV": null, "layer_spacing_in_the_crystal_Å": 9.24, "shortest_contact_between_layers_Å": 1.68}, "ground_state": {"method": "r²SCAN+rVV10", "program": "dft", "energy_above_hull_meV_per_atom": 9, "magnetic_order": "none"}, "notes_on_the_results": {"notes": ["As the free layer relaxes it breaks or forms bonds (Ba–N goes from 4.58 to 3.26 Å), so it's no longer the crystal's layer. The state of the free layer is in doubt, since its cell was still changing at our limit on its steps. So the relaxed layer's figures are unreliable, and none is given as a value. Its structure is given as its runs left it.", "The layer changes its shape when it's freed, with atoms moving by up to 1.9 Å.", "Where the edges lie is less sure than the gap, since other valleys may come close.", "In HSE06, by the DFT code, at the same positions and without spin–orbit coupling, the layer's gap is 6.04 eV, direct or nearly so. The crystal's gap in HSE06 is 6.04 eV."]}, "run_times": {"this_property": ["r²SCAN+rVV10 single point, 10 runs (58 atoms): from 13 s (36 k-points) to 23 s (12 k-points, cell with vacuum) on 16 vCPUs (AMD EPYC), summing to 2.9 min.", "r²SCAN+rVV10 relaxation in a fixed cell, 13 runs (58 atoms): from 36 s (36 k-points, 8 steps) to 98 s (12 k-points, cell with vacuum, 20 steps) on 16 vCPUs (AMD EPYC), summing to 13 min.", "r²SCAN+rVV10 single point with band energies, 2 runs (58 atoms, 12 k-points, cell with vacuum): 41 s (bands at 28 k-points) and 47 s (bands at 46 k-points) on 16 vCPUs (AMD EPYC).", "HSE06 single point with band energies (58 atoms, 6 k-points, bands at 3 k-points, cell with vacuum): 40 s on 32 vCPUs (AMD EPYC).", "HSE06 single point with band energies (58 atoms, 12 k-points, bands at 3 k-points): 44 s on 16 vCPUs (AMD EPYC).", "Together these used 5.2 vCPU-hours."]}}